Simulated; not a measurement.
{"formula": "Al0.492Pt0.508", "space_group": "Fm-3m", "property": "random alloy", "of": {"alloy": "Al1-xPtx", "x": 0.508}, "method": {"name": "r²SCAN on a special quasirandom cell of 63 atoms, at 0 K and without the entropy of mixing", "program": "The DFT code, and icet 4.0 for the arrangement", "known_error": "In our tests on six alloys of two metals, the mixing energy missed the measured or fitted one by 17 meV per atom on average, and by 48 in Cu–Au."}, "notes": ["Neither end member was found to have moments, and the cell was calculated without spin.", "The distances are means over each shared site's 12 nearest atoms.", "The formation energy is relative to fcc Pt and fcc Al.", "Our list of phases has no other structure of this formula, so none was compared."], "values": {"mixing_energy_meV_per_atom": -775.1, "interaction_parameter_eV_per_shared_site": -3.101, "formation_energy_eV_per_atom": -0.775, "density_g_per_cm3": 12.44, "volume_Å3_per_atom": 15.0, "volume_above_vegards_law_percent": -3.7, "mean_nearest_neighbour_distances_Å": {"Al–Al": 2.88, "Al–Pt": 2.69, "Pt–Pt": 2.91}}, "structure": {"cell": {"a": 3.916}, "sites": [[{"Al": 0.492, "Pt": 0.508}, "4a", 0, 0, 0]], "relaxed_in": "r²SCAN", "starting_structure": "one between the relaxed Al and Pt, both begun in the structure of Al, which is a measured one from the Crystallography Open Database"}, "ground_state": {"method": "r²SCAN", "program": "dft", "energy_above_hull_meV_per_atom": 327}, "notes_on_the_results": {"notes": ["Among measured and predicted phases the hull is of PtAl (P2_13) and Pt5Al3 (Pbam), and lies 1102 meV per atom below the end members in this structure, from which the mixing energy is taken.", "The mixing energy takes the end members on the cell's own k-points, and would be −775.0 meV per atom with them on their usual meshes. In our tests on small cells of metals, the k-points left errors of up to 4 meV per atom in the mixing energy.", "The structure is the supercell's average, in Al's symmetry, and the atoms lie up to 0.53 Å from its sites. A learned potential took the relaxation's first steps, and DFT finished it."]}, "run_times": {"this_property": ["r²SCAN single point, 10 runs: from 1 s (1 atom, 8×8×8 k-mesh, spin-polarised) to 33 s (1 atom, 7,560 k-points) on 4 vCPUs, summing to 87 s.", "r²SCAN single point (63 atoms, 120 k-points): 12 min on 16 vCPUs (AMD EPYC).", "r²SCAN relaxation, 7 runs (1 atom): from 3 s (18×18×18 k-mesh, 3 steps) to 16 s (12×12×12 k-mesh, spin-polarised, 6 steps) on 4 vCPUs, summing to 52 s.", "r²SCAN relaxation (63 atoms, 48 k-points, 3 steps): 5.5 min on 16 vCPUs (AMD EPYC).", "r²SCAN single point with band energies, 2 runs (1 atom, 14×14×14 k-mesh, bands at 376 k-points): 1 to 2 s each on 4 vCPUs.", "The learned potential PET-MAD, first guess at the structure, which DFT may not use (1 atom): 11 s on 4 vCPUs (AMD EPYC).", "The learned potential PET-MAD, relaxations of the shaken end members, with the choice of their supercell (63 atoms): 74 s on 4 vCPUs (AMD EPYC).", "icet and the learned potential PET-MAD, search for a special quasirandom structure, and its relaxation to start DFT from (63 atoms): 57 s on 4 vCPUs (AMD EPYC).", "r²SCAN relaxation, unconverged (63 atoms, 48 k-points, 6 steps): 21 min on 16 vCPUs (Intel Xeon).", "Together these used 10 vCPU-hours.", "Its runs, timed or not, include those on its pure end members."]}}